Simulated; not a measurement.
{"formula": "TlCdScF6", "space_group": "Imma", "property": "spin–orbit splittings at the band edges", "method": {"name": "r²SCAN with spin–orbit coupling", "program": "dft", "known_error": "In our tests on 11 semiconductors with no atom heavier than tellurium, r²SCAN's split-off energies were typically 5% under the measured ones (in Carrier and Wei, arXiv:cond-mat/0403409), while its gaps are usually too narrow, and its spin splittings have had only one test against measurement (Sakano et al., arXiv:1205.3005)."}, "notes": ["The bands, and so the gap, were made self-consistent with spin–orbit coupling, with no atom moved.", "The crystal has an inversion, which with time reversal keeps every level twofold, so no band's spins are split.", "Coordinates of k are in the reciprocal axes of the conventional cell.", "The remaining notes are on the crystal's structure and ground state.", "The gap of a halide in r²SCAN is typically 25 to 35% too narrow, by our tests.", "With spin–orbit coupling a gap in r²SCAN is usually too narrow, so it needn't be nearer the real one than the gap without."], "structure": {"cell": {"a": 7.609, "b": 7.831, "c": 11.23}, "sites": [["Tl", "4e", 0, 0.25, 0.5697], ["Cd", "4c", 0.25, 0.25, 0.25], ["Sc", "4a", 0, 0, 0], ["F", "4e", 0, 0.25, 0.348], ["F", "4e", 0, 0.25, 0.9541], ["F", "16j", 0.1907, 0.0441, 0.1191]], "relaxed_in": "r²SCAN", "starting_structure": "a calculated one from the Alexandria database"}, "values": {"r²SCAN_gap_without_the_coupling_eV": 5.21, "r²SCAN_gap_with_the_coupling_eV": 4.94, "valence_top_at": "zone-boundary point k = (0, 0, 1)", "conduction_bottom_at": "near k = (0, 0.21, 1)", "valence_spin_splitting_meV": 0, "valence_spin_splitting_coefficient_α_eV_Å": 0, "conduction_spin_splitting_meV": 0, "conduction_spin_splitting_coefficient_α_eV_Å": 0}, "ground_state": {"method": "r²SCAN", "program": "dft", "energy_above_hull_meV_per_atom": 56, "magnetic_order": "none"}, "notes_on_the_results": {"notes": ["Without the coupling, neither edge is a threefold level that lies clear of the other bands, so no split-off energy is given."]}, "run_times": {"this_property": ["r²SCAN+SOC single point with band energies (18 atoms, 3×3×3 k-mesh, with a search for the band edges over many further k-points): 25 s on 16 vCPUs (Intel Xeon)."]}}